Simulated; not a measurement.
{"property": "adsorption energy", "adsorbate": "H2", "adsorbate_name": "hydrogen", "adsorbate_formula": "H2", "surface": "bare cubic TaN(100), distorted", "series": ["Adsorption of light diatomic gases on bare cubic TaN(100), distorted, changing the molecule"], "definition": "The energy of the slab with one adsorbate, less those of the relaxed clean slab and the free adsorbate, so that a negative one means binding. It has no zero-point, thermal or spin–orbit term.", "method": "Plane-wave PAW DFT in our DFT code, with a dipole correction and Gaussian smearing of 0.2 eV, extrapolated to none. r²SCAN+rVV10 relaxed the slabs at a cutoff of 570 eV with a Γ-centred 3×3 mesh. rev-vdW-DF2, vdW-DF2 and RPBE each relaxed the lowest structure and its references again, with no search of its own (so a looser form may be lower in it) and with the slab scaled to its own lattice, at 510 eV (570 for vdW-DF2). VASP 6.6.1 repeated the main single points at 600 eV, from two starts of the spins and with a free moment. In at least one of VASP's single points the second start didn't finish, so the first was taken. The free adsorbate is in a box, at Γ with 0.01 eV of smearing. Our DFT code's cutoffs are the middle of a smooth edge, and its single points have its search for lower electronic states. The slab's runs have no spin.", "slab": "The slab was cut from the bulk crystal, with 3 atomic layers. The lowest is held at the bulk's places. The best arrangements from annealing with the learned potential PET-MAD-S were at most 0.01 eV lower in DFT. Its cell has 48 Ta and 48 N, and one adsorbate on one side, which is 0.65 per nm².", "search": "The learned potential PET-MAD with D3 and another learned potential proposed poses from 208 starts and 24 further moves. DFT took a few steps in 3 trials, and went on to relax 2. The search was for the whole molecule, and didn't look for its reactions, whose products may lie much lower. Starts were put in contact, so a barrier may lie between the gas and a structure here.", "known_errors": "Against 5 measured energies of small molecules on RuO₂, IrO₂ and TiN, r²SCAN+rVV10 failed our check. It missed them by 0.47 eV on average (41% of their mean), mostly binding too strongly. The other methods' errors in the energies were 31% in rev-vdW-DF2, 17% in vdW-DF2 and 36% in RPBE. Against the RPA on its own structures, on Cu, Ru, Mo and TiN, r²SCAN+rVV10 bound molecules more strongly by 0.42 eV on average (44%, in 38 cases), and atoms and radicals by 0.45 eV (12%, in 17). rev-vdW-DF2 did so by 21% and 13%. In 70 random cases, two searches that were at least as thorough as this one differed by over 0.05 eV in five (by up to 1.2 eV, or about 50%), and in a sixth only one of them found a minimum with the molecule whole. So a lower structure is missed in a few per cent or more. In 25 cases, 1.3 to 2 times the area moved the energy by 0.02 eV on average (1%), and 0.19 at most. On ten metallic faces two more held layers moved CO's and O's energies by 0.06 eV on average (2%), and by 0.13 at most. ", "notes": ["Real cubic TaN has vacancies. This perfect, thin slab distorts, which lifts one top N in four and lowers the energy by about 0.17 eV for each top Ta. That pattern is this cell's, not a measured one, and an adsorbate can change it.", "The energies here count from a higher, metastable form."], "doubts": ["Some of these results are doubtful; see the notes after them."], "adsorption_energy_eV": {"r²SCAN+rVV10": -0.17, "rev-vdW-DF2": -0.09, "vdW-DF2": -0.05, "RPBE": -0.01, "r²SCAN+rVV10 in VASP": -0.17}, "agreement": "The 4 functionals agree on the sign. They span 0.16 eV, or 94% of r²SCAN+rVV10's value.", "in_r²SCAN+rVV10": {"geometry": {"about": "A bond here is a distance within 0.4 Å of the sum of two covalent radii, or 0.3 Å with H.", "binding": "2 of its H are each bonded to 1 Ta of the surface.", "bonds_to_the_surface": {"adsorbate H to surface Ta (which had 5 N among its neighbours)": {"ang": [2.24, 2.25], "bond_index_ICOBI": [0.1, 0.11]}}, "height_of_its_lowest_H_over_the_outermost_N_ang": 1.45, "its_most_changed_bonds_free_and_adsorbed_ang": {"H–H": [[0.741, 0.763]]}, "largest_move_in_the_slab_but_for_H_ang": {"Ta": 0.04}, "shortest_distance_to_its_periodic_images_ang": 11.86}, "parts_of_the_energy_eV": {"straining_the_slab": 0.03, "straining_the_adsorbate": 0.01, "joining_the_two_in_those_shapes": -0.21}, "rVV10's_term_within_the_whole_eV": -0.07, "bader_charges_e": {"net_on_the_adsorbate's_atoms": 0.0, "at_its_closest_bonds_before_and_after": {"adsorbate H": [0.0, -0.01], "surface Ta (which had 5 N among its neighbours)": [1.81, 1.82]}}, "dipole_of_the_free_adsorbate_debye": 0.0, "work_function_clean_and_covered_eV": [3.35, 3.22], "d_band_centre_of_the_clean_site_from_the_fermi_level_eV": {"Ta": 0.54}, "vibrations": {"about": "Harmonic and unscaled. The slab is fixed. Modes against the surface are rough, and those under 100 cm⁻¹ aren't listed.", "free_per_cm": [4434], "adsorbed_per_cm": [4070, 983, 461, 298, 287, 197], "change_of_zero_point_energy_on_adsorption_eV": 0.12}, "other_relaxed_structures": [{"binding": "No atom of it is within bonding distance of the surface, and it has no ordinary hydrogen bond.", "energy_from_the_same_zero_eV": -0.06}], "structure": {"about": "In Å, from the slab's nearest atom, with z along the outward normal.", "cell_ang": [[12.409, 0.0, 0.0], [0.0, 12.409, 0.0], [0.0, 0.0, 22.0]], "adsorbate": ["H 0.04 0.10 2.24", "H -0.47 -0.46 2.14"], "nearest_atoms_of_the_slab": ["Ta 0.00 0.00 0.00", "N 1.45 1.52 0.67", "N -1.62 -1.61 0.14", "N 1.50 -1.61 0.30", "N -1.68 1.51 0.13", "Ta 0.03 -3.25 -0.01", "Ta -3.33 -0.12 -0.01", "Ta 2.88 0.07 0.01", "Ta 0.03 2.97 -0.01", "N -0.12 0.15 -2.16"]}}, "as_the_other_functionals_relaxed_it": {"rev-vdW-DF2": {"lattice_longer_by_percent": 0.4, "bond_from_its_H_to_Ta_ang": 2.22}, "vdW-DF2": {"lattice_longer_by_percent": 2.9, "binding": "No atom of it is within bonding distance of the surface, and it has no ordinary hydrogen bond.", "distance_from_its_H_to_Ta_ang": 3.7, "note": "Relaxed again without the adsorbate, its slab ended 0.05 eV below its first form in this functional, and its energies count from that lower one."}, "RPBE": {"lattice_longer_by_percent": 1.2, "binding": "No atom of it is within bonding distance of the surface, and it has no ordinary hydrogen bond.", "distance_from_its_H_to_N_ang": 3.67}}, "orbital_levels_from_the_vacuum_eV": {"about": "An empty level within 1.2 eV of the vacuum is left out.", "r²SCAN+rVV10": {"free_adsorbate": {"highest_filled": -10.78}}}, "notes_on_the_results": {"doubts": ["In RPBE, our DFT code gave the warning density_in_vacuum for the slab with the adsorbate."]}, "runs_below": "They are those on the slab with its adsorbate, and any that ran out of memory. The references' had like inputs, and are left out with their warnings. The first steps were stopped after six on purpose, which our DFT code can call a failure.", "run_times": ["run in our DFT code that needed more memory, 11 runs: 147 to 684 s each on 8 vCPUs (AMD EPYC).", "relaxations with a learned potential, and not DFT (98 atoms): 8 s on one shared H100.", "search for poses with the learned potential PET-MAD-S 1.6.0 and D3 (98 atoms): 422 s on 16 vCPUs (AMD EPYC).", "r²SCAN+rVV10 first steps from several poses in our DFT code (98 atoms): 1,358 s on 16 vCPUs (AMD EPYC).", "r²SCAN+rVV10 relaxation in our DFT code, 2 runs (98 atoms): 476 to 1,539 s each on 16 vCPUs (AMD EPYC).", "r²SCAN+rVV10 forces at displaced structures, for vibrations, in our DFT code (98 atoms): 1,667 s on 16 vCPUs (AMD EPYC).", "r²SCAN+rVV10 single point in our DFT code, 2 runs (98 atoms): 422 to 715 s each on 16 vCPUs (AMD EPYC).", "rev-vdW-DF2 relaxation in our DFT code (98 atoms): 484 s on 16 vCPUs (Intel Xeon).", "rev-vdW-DF2 single point in our DFT code (98 atoms): 141 s on 16 vCPUs (AMD EPYC).", "vdW-DF2 relaxation in our DFT code (98 atoms): 2,269 s on 16 vCPUs (Intel Xeon).", "vdW-DF2 single point in our DFT code (98 atoms): 140 s on 16 vCPUs (AMD EPYC).", "RPBE relaxation in our DFT code (98 atoms): 4,129 s on 8 vCPUs (AMD EPYC).", "RPBE single point in our DFT code (98 atoms): 131 s on 16 vCPUs (Intel Xeon)."]}